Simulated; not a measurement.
{"material": "amorphous SiO₂/largely crystalline HfO₂ with an oxide layer of 75% Ba and 25% Y", "family": "dipole layers between amorphous silica and largely crystalline hafnia", "design": {"dopant": "Ba", "codopant": "Y", "share": 25}, "added_cations_1e14_per_cm2": {"Ba": 5.44, "Y": 1.81}, "method": "Learned potentials made this structure. NEP89 quenched the two films, and PET-MAD relaxed them, and then, with every mass set to 25 u, melted the middle of the stack at 5000 K, held it at 3200 K for 4.5 ps, cooled it to 1400 K in 9 ps and then to 100 K, and relaxed it. r²SCAN at 500 eV (PAW, Γ point, dipole correction) then relaxed it for up to 12 steps, towards 0.12 eV/Å. Atoms tagged 0 stayed where the potentials put them, and those tagged 2 moved as one body. The undoped stacks' and crystalline oxides' values were calculated beforehand in the DFT code, with the same PAW files. A threshold shift is the vacuum step of a blank, which is the same stack with a layer of HfO₂, less this stack's.", "check_against_measurements": "This method missed its check: for six elements, differences between mean shifts were 0.32 V off, where 0.25 was allowed and predicting no change gives 0.44. That supports a large change's direction, and not its size. The other quantities are unchecked. No measured shift was compared for Ba. Measured with Y alone, in other stacks: −0.14 V for 0.1 nm of its oxide, and −0.22 V for 0.7 nm (Zheng et al., IEEE Transactions on Electron Devices, 2022).", "limits": "There is no silicon channel, gate metal or fixed charge, and the layer was put at the interface by hand. The potentials have no explicit long-range electrostatics. PET-MAD's energies favour large dipoles more than r²SCAN's do, so it probably exaggerates differences between layers. The slab's free faces can set its gap. The melt's height is fixed by an assumed volume for each oxide, which the added thickness mostly repeats.", "note": "This is one small glass. Its step scatters from glass to glass by 0.6 to 1.2 V, depending on the layer, so only the mean of many is a prediction. A state's shares are as the DFT code divides it among the atoms, and another division would give other shares.", "zero_of_the_shifts": "The blank only adds HfO₂ to HfO₂, which should shift nothing, yet its vacuum step lies 0.26 ± 0.05 V from that of the stack with no layer, for an unknown cause. So the zero of these shifts is unsure by about that much, and those from the blank were mostly more negative than the measured ones.", "threshold_shift_of_all_cells_V": {"mean": -1.22, "standard_error": 0.086, "cells": 128, "mean_from_the_stack_with_no_layer": -0.955}, "r2SCAN": {"vacuum_step_hafnia_less_silica_eV": 0.015, "slab_gap_eV": 3.514, "highest_filled_state_shares": {"O": 0.95, "Si": 0.01, "Hf": 0.02, "Y": 0.0, "Ba": 0.01}, "lowest_empty_state_shares": {"O": 0.6, "Si": 0.37, "Hf": 0.0, "Y": 0.0, "Ba": 0.03}, "threshold_shift_V": -1.281, "largest_force_left_eV_per_angstrom": 0.679, "dopants": {"Ba": {"effective_coordination_number": 5.89, "oxygen_bond_angstrom": 2.745, "share_of_its_oxygens_on_Si": 0.61, "share_of_its_oxygens_on_Hf": 0.57}, "Y": {"effective_coordination_number": 5.0, "oxygen_bond_angstrom": 2.252, "share_of_its_oxygens_on_Si": 0.45, "share_of_its_oxygens_on_Hf": 0.64}}, "Si_O_Si_bridges": 40, "oxygens_on_one_Si": 16, "O_O_bonds": 0}, "structure_from_the_learned_potentials": {"cell_angstrom": [10.5, 10.5, 30.0], "elements": "O O Si O O O O O O Si Si O Si Si Si O O O Si O O O Si O O O Si Si O O Si O O O Si O Si O O Si O O O O O Si O Si O Si Si O O Si Si Si O O O O O Si O O O O Si Si O O O O Hf O O Hf Hf O O Hf O O O Hf O O O O O O O O O Hf O O O Hf Hf O O Hf O Hf O O Hf O Hf O Hf O O O Hf O Hf Hf O O O O O Hf Hf O Hf Hf Hf Hf O O O O O O Hf O O O O Hf O O O Y Ba O O O O O Ba Ba O O O Ba Y Ba Ba", "tags": "01111011100000101111101111100001011011100010001001100011011011101101010121122121111122211211222211222111122221212111122222112112111111221122222211111111111111111", "positions_angstrom": [[4.499, 5.243, 8.258], [1.873, 2.536, 10.015], [3.744, 3.931, 13.533], [9.067, 4.539, 11.574], [2.886, 7.697, 11.739], [5.368, 9.921, 8.088], [3.635, 5.489, 12.987], [6.144, 1.214, 12.762], [7.409, 7.704, 10.332], [0.792, 3.009, 8.909], [7.914, 2.068, 6.635], [8.447, 5.785, 8.768], [2.76, 0.124, 5.894], [0.438, 2.083, 6.124], [8.751, 7.24, 9.496], [2.792, 8.955, 5.481], [9.842, 2.914, 9.62], [9.879, 6.929, 10.683], [9.962, 5.932, 11.946], [9.396, 8.4, 8.645], [1.078, 5.66, 12.154], [0.823, 3.657, 5.74], [4.037, 8.366, 10.778], [6.165, 1.06, 10.094], [7.682, 9.952, 11.626], [7.127, 2.208, 15.033], [1.789, 2.12, 11.631], [3.788, 9.513, 8.282], [1.086, 4.467, 8.19], [6.609, 2.054, 5.629], [2.963, 7.455, 6.312], [4.727, 7.282, 9.839], [4.731, 3.863, 6.004], [5.357, 3.561, 13.569], [4.678, 5.63, 9.871], [4.02, 1.155, 5.476], [2.638, 6.05, 11.832], [9.164, 6.269, 13.26], [5.256, 9.115, 11.51], [8.201, 5.135, 7.311], [9.337, 1.757, 5.881], [6.716, 5.608, 6.742], [0.274, 2.682, 12.074], [8.079, 3.522, 7.339], [2.84, 0.066, 7.513], [6.01, 0.874, 8.504], [5.794, 5.127, 10.892], [5.057, 2.26, 6.162], [9.622, 5.495, 6.541], [9.457, 3.021, 11.184], [5.786, 2.009, 14.162], [3.342, 8.028, 7.789], [1.396, 0.926, 5.434], [5.08, 5.308, 6.729], [0.019, 3.609, 17.783], [0.766, 7.557, 15.989], [7.493, 1.018, 7.825], [1.802, 0.556, 11.823], [3.144, 3.975, 14.989], [1.676, 6.366, 6.328], [3.123, 5.384, 10.445], [6.813, 8.544, 11.577], [8.258, 2.006, 11.457], [4.261, 6.503, 5.931], [3.301, 9.503, 9.837], [1.331, 3.853, 16.95], [0.707, 5.04, 6.678], [7.028, 0.946, 11.475], [0.707, 1.94, 7.706], [2.862, 2.986, 12.504], [5.08, 1.998, 7.775], [1.943, 7.381, 14.899], [9.015, 4.72, 23.027], [5.312, 2.25, 20.296], [9.285, 7.338, 20.247], [3.764, 2.133, 24.132], [7.264, 2.134, 24.134], [6.828, 7.927, 19.818], [5.513, 6.082, 24.508], [7.73, 2.22, 17.016], [0.075, 9.71, 18.823], [8.391, 7.785, 17.514], [2.025, 10.194, 17.21], [8.398, 5.883, 16.869], [0.26, 8.857, 22.751], [9.016, 3.278, 24.556], [3.763, 8.856, 22.748], [5.523, 10.201, 20.94], [1.748, 7.231, 20.112], [3.767, 6.134, 22.549], [5.595, 5.196, 20.835], [4.565, 1.232, 14.814], [7.258, 8.855, 22.749], [9.008, 9.969, 23.034], [7.261, 6.136, 22.549], [9.009, 0.834, 24.507], [10.371, 2.031, 18.23], [0.275, 5.892, 20.411], [5.511, 9.972, 23.037], [7.268, 3.606, 22.741], [2.013, 3.275, 24.55], [8.706, 8.916, 19.151], [10.293, 4.852, 18.78], [5.817, 3.803, 19.078], [8.982, 4.891, 21.006], [0.264, 6.136, 22.547], [5.516, 4.722, 23.026], [5.512, 0.837, 24.513], [0.26, 7.379, 24.137], [8.842, 10.401, 20.795], [3.762, 7.38, 24.137], [8.607, 0.498, 16.654], [9.008, 8.524, 24.561], [3.969, 7.635, 19.122], [3.55, 6.005, 20.291], [3.927, 10.266, 18.822], [7.481, 6.172, 20.451], [0.262, 2.133, 24.131], [2.011, 6.08, 24.503], [3.766, 3.604, 22.739], [2.012, 0.834, 24.504], [0.26, 0.885, 22.548], [6.81, 7.679, 12.924], [7.057, 0.965, 20.403], [7.258, 7.38, 24.138], [5.82, 2.923, 17.311], [0.17, 0.27, 16.692], [2.011, 9.967, 23.032], [5.472, 8.95, 18.65], [2.146, 8.911, 18.822], [7.109, 10.272, 18.755], [7.623, 2.462, 19.14], [2.074, 10.067, 20.807], [10.459, 8.979, 15.722], [3.769, 0.885, 22.55], [2.011, 8.523, 24.56], [3.714, 0.924, 20.461], [1.55, 7.543, 17.444], [7.259, 0.886, 22.551], [0.264, 3.605, 22.737], [5.509, 8.527, 24.566], [2.015, 4.719, 23.026], [9.012, 6.082, 24.505], [5.514, 3.28, 24.552], [9.096, 3.764, 16.788], [0.418, 1.027, 20.215], [3.834, 6.275, 16.404], [2.293, 2.046, 19.805], [7.232, 5.282, 18.606], [5.478, 8.452, 16.805], [4.055, 4.796, 18.761], [0.9, 1.354, 15.287], [3.23, 2.144, 16.983], [7.517, 8.961, 15.293], [10.173, 6.313, 16.009], [7.199, 5.867, 15.34], [2.0, 4.839, 20.93], [2.546, 10.015, 14.2], [7.023, 5.548, 13.07], [0.484, 9.915, 9.64], [0.524, 4.009, 14.623]]}, "structure_after_r2SCAN": {"cell_angstrom": [10.5, 10.5, 30.0], "elements": "O O Si O O O O O O Si Si O Si Si Si O O O Si O O O Si O O O Si Si O O Si O O O Si O Si O O Si O O O O O Si O Si O Si Si O O Si Si Si O O O O O Si O O O O Si Si O O O O Hf O O Hf Hf O O Hf O O O Hf O O O O O O O O O Hf O O O Hf Hf O O Hf O Hf O O Hf O Hf O Hf O O O Hf O Hf Hf O O O O O Hf Hf O Hf Hf Hf Hf O O O O O O Hf O O O O Hf O O O Y Ba O O O O O Ba Ba O O O Ba Y Ba Ba", "tags": "01111011100000101111101111100001011011100010001001100011011011101101010121122121111122211211222211222111122221212111122222112112111111221122222211111111111111111", "positions_angstrom": [[4.499, 5.243, 8.258], [1.867, 2.612, 10.035], [3.47, 3.92, 13.618], [9.272, 4.516, 10.985], [2.82, 7.698, 11.756], [5.368, 9.921, 8.088], [3.479, 5.478, 13.018], [5.914, 1.278, 12.712], [7.299, 7.904, 10.096], [0.792, 3.009, 8.909], [7.914, 2.068, 6.635], [8.447, 5.785, 8.768], [2.76, 0.124, 5.894], [0.438, 2.083, 6.124], [8.693, 7.285, 9.465], [2.792, 8.955, 5.481], [9.846, 2.573, 9.548], [9.607, 7.072, 10.836], [9.8, 5.822, 11.826], [9.49, 8.326, 8.583], [0.935, 5.707, 12.09], [0.823, 3.657, 5.74], [3.972, 8.369, 10.797], [6.093, 1.081, 10.083], [7.589, 10.03, 11.654], [6.605, 1.686, 15.2], [1.685, 2.102, 11.617], [3.788, 9.513, 8.282], [1.086, 4.467, 8.19], [6.609, 2.054, 5.629], [2.963, 7.455, 6.312], [4.642, 7.273, 9.857], [4.731, 3.863, 6.004], [5.068, 3.502, 13.736], [4.579, 5.629, 9.876], [4.02, 1.155, 5.476], [2.506, 6.055, 11.834], [8.876, 5.656, 13.136], [5.208, 9.105, 11.508], [8.201, 5.135, 7.311], [9.337, 1.757, 5.881], [6.716, 5.608, 6.742], [0.138, 2.572, 12.04], [8.079, 3.522, 7.339], [2.84, 0.066, 7.513], [6.01, 0.874, 8.504], [5.668, 5.129, 10.927], [5.057, 2.26, 6.162], [9.622, 5.495, 6.541], [9.399, 2.934, 11.055], [5.367, 1.868, 14.165], [3.342, 8.028, 7.789], [1.396, 0.926, 5.434], [5.08, 5.308, 6.729], [-0.803, 3.637, 17.633], [0.14, 7.506, 15.828], [7.493, 1.018, 7.825], [1.746, 0.529, 11.72], [2.72, 4.011, 15.0], [1.676, 6.366, 6.328], [3.026, 5.4, 10.446], [6.785, 8.584, 11.476], [8.077, 2.133, 11.477], [4.261, 6.503, 5.931], [3.278, 9.506, 9.826], [0.579, 3.713, 16.885], [0.707, 5.04, 6.678], [6.901, 1.005, 11.496], [0.707, 1.94, 7.706], [2.684, 2.991, 12.521], [5.08, 1.998, 7.775], [1.334, 7.269, 14.767], [8.22, 4.883, 22.828], [4.509, 2.411, 20.113], [8.571, 7.535, 19.838], [2.968, 2.296, 23.934], [6.468, 2.297, 23.936], [6.181, 8.264, 19.523], [4.717, 6.245, 24.309], [7.118, 1.994, 17.197], [-0.527, 9.809, 18.646], [7.685, 7.844, 17.233], [1.427, 10.16, 16.912], [7.741, 5.91, 16.735], [-0.536, 9.02, 22.552], [8.221, 3.441, 24.358], [2.968, 9.019, 22.549], [4.716, 10.34, 20.739], [1.042, 7.374, 19.953], [2.972, 6.297, 22.35], [4.841, 5.397, 20.636], [4.019, 1.143, 14.586], [6.462, 9.018, 22.551], [8.212, 10.132, 22.835], [6.466, 6.299, 22.35], [8.213, 0.997, 24.308], [9.408, 2.071, 18.1], [-0.516, 6.077, 20.181], [4.716, 10.135, 22.838], [6.472, 3.769, 22.542], [1.217, 3.438, 24.352], [7.959, 9.209, 18.702], [9.523, 4.95, 18.566], [5.155, 3.958, 18.929], [8.188, 5.153, 20.804], [-0.532, 6.3, 22.349], [4.72, 4.885, 22.827], [4.716, 1.0, 24.314], [-0.535, 7.542, 23.938], [8.034, 10.542, 20.505], [2.966, 7.543, 23.938], [8.063, 0.134, 16.931], [8.212, 8.687, 24.363], [3.301, 7.739, 18.939], [2.801, 6.089, 20.094], [3.117, 10.41, 18.667], [6.747, 6.476, 20.242], [-0.534, 2.296, 23.932], [1.216, 6.243, 24.305], [2.97, 3.767, 22.54], [1.216, 0.996, 24.305], [-0.536, 1.048, 22.349], [6.862, 7.632, 12.749], [6.245, 1.135, 20.277], [6.462, 7.543, 23.939], [5.274, 2.958, 17.233], [-0.413, 0.194, 16.482], [1.216, 10.13, 22.833], [4.694, 9.165, 18.464], [1.429, 8.988, 18.684], [6.198, 10.696, 18.448], [6.939, 2.692, 19.203], [1.315, 10.212, 20.655], [9.878, 8.942, 15.473], [2.974, 1.048, 22.351], [1.216, 8.686, 24.361], [2.913, 1.095, 20.289], [0.878, 7.575, 17.298], [6.463, 1.049, 22.352], [-0.532, 3.768, 22.538], [4.713, 8.69, 24.367], [1.22, 4.882, 22.827], [8.216, 6.245, 24.307], [4.719, 3.443, 24.353], [8.293, 3.745, 16.661], [-0.37, 1.109, 20.06], [3.274, 6.391, 16.323], [1.471, 2.141, 19.554], [6.488, 5.509, 18.447], [4.736, 8.675, 16.611], [3.35, 4.872, 18.567], [0.192, 1.33, 15.064], [2.647, 2.174, 16.898], [6.831, 9.091, 15.124], [9.532, 6.295, 15.87], [6.559, 5.957, 15.186], [1.212, 4.988, 20.72], [2.018, 9.928, 14.187], [6.661, 5.521, 13.034], [0.438, 9.986, 9.588], [0.066, 3.991, 14.535]]}, "run_times": ["melt and quench of 2 cells with the learned potential PET-MAD, 64 runs (161 atoms): 1,936 to 6,638 s each on 4 vCPUs (AMD EPYC, Intel Xeon).", "r²SCAN relaxation, 128 runs (161 atoms): 107 to 960 s each on 16 vCPUs (AMD EPYC, Intel Xeon).", "HSE06 single point, 4 runs (161 atoms): 423 to 945 s each on 16 vCPUs (AMD EPYC, Intel Xeon)."]}